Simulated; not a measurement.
{"formula": "La3Ni2Pd2Ge4", "space_group": "Immm", "property": "plasma frequency and Fermi velocity", "method": {"name": "r²SCAN", "program": "The DFT code and BoltzTraP2 26.3.1", "known_error": "In our tests on 28 metals, its plasma frequencies missed the measured ones by 13% in the median and were mostly too high, most of all in the magnets Fe and FeSn, at 1.7 and 2.6 times the measured."}, "notes": ["BoltzTraP2 interpolated the bands from 1149 irreducible k-points. The sums over the Fermi surface are at 300 K, without spin–orbit coupling. The plasma frequency is Drude's, unscreened. All electrons are taken to have one mean free path λ, which isn't calculated. Correlations that make electrons heavier are left out."], "values": {"plasma_frequency_eV": 3.26, "rms_fermi_velocity_1e5_m_per_s": 3.59, "resistivity_times_mean_free_path_1e-16_ohm_m2": 18.1, "lowest_plasma_frequency_eV": 2.41, "highest_plasma_frequency_eV": 3.78, "resistivity_times_mean_free_path_along_best_axis_1e-16_ohm_m2": 12.8, "resistivity_times_mean_free_path_along_worst_axis_1e-16_ohm_m2": 34.0}, "structure": {"cell": {"a": 4.172, "b": 4.324, "c": 24.781}, "sites": [["La", "2a", 0, 0, 0], ["La", "4j", 0.5, 0, 0.3469], ["Ni", "4i", 0, 0, 0.2497], ["Pd", "4j", 0.5, 0, 0.1013], ["Ge", "4i", 0, 0, 0.4495], ["Ge", "4j", 0.5, 0, 0.2043]], "relaxed_in": "r²SCAN", "starting_structure": "a calculated one from the Open Quantum Materials Database"}, "ground_state": {"method": "r²SCAN", "program": "dft", "energy_above_hull_meV_per_atom": 0, "magnetic_order": "none"}, "notes_on_the_results": {"notes": ["The plasma frequency is 3.78 eV along a, 3.42 along b and 2.41 along c, with a root mean square of 3.26. On their own k-mesh, these sums have 0.64 states per eV and atom at the Fermi level.", "The resistivity times λ is 12.8 × 10⁻¹⁶ Ω m² along a, 17.0 along b and 34.0 along c, with a harmonic mean of 18.1."]}, "run_times": {"this_property": ["r²SCAN single point with band energies, 7 runs (11 atoms, 200 k-points): from 13 s (bands at 174 k-points) to 41 s (bands at 1,149 k-points) on 16 vCPUs (AMD EPYC), summing to 2.7 min.", "BoltzTraP2, band interpolation and Boltzmann transport, 4 runs (11 atoms, 8 bands): from 3 s (82 irreducible k-points) to 11 s (1,149 irreducible k-points) on 4 vCPUs (AMD EPYC), summing to 21 s.", "Together these used 45 vCPU-minutes."]}}